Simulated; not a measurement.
{"formula": "LaAg2PuO2Se2", "space_group": "P4mm", "property": "electric field gradients and quadrupole couplings", "method": {"name": "r²SCAN", "program": "dft", "known_error": "In our tests on 74 crystals, none a known magnet or with a U, 83 quadrupole couplings lay typically 10% from the measured ones, but small ones can be far off, and in four salts with nearly degenerate d orbitals Fe's Mössbauer splittings were mostly 1.6 to 3 times too large."}, "notes": ["The gradients are for atoms at rest. Vzz is the tensor's principal value of largest size. A coupling is the size of eQVzz/h, for the isotope's tabulated quadrupole moment Q (Stone, IAEA, INDC(NDS)-0833, 2021). A site's number counts its element's sites in the structure's order.", "Spin–orbit coupling is left out, which can move the gradients at and beside Pu. In our tests it moved some heavy elements' by next to nothing, and Bi's in Bi₂Se₃ by over half.", "The remaining notes are on the crystal's structure and ground state.", "A partly filled 5f shell has several states in r²SCAN, and a calculation can end in one that is up to 0.1 eV per atom above the lowest, with another gap and another ranking of the magnetic orders.", "r²SCAN puts the filled 5f levels of plutonium too high and the empty ones too low, so the real gap may be much wider than r²SCAN's.", "The ground state's two gaps alone don't show whether spin–orbit coupling has inverted the bands.", "With spin–orbit coupling a gap in r²SCAN is usually too narrow, unless the bands are inverted, so it needn't be nearer the real one than the gap without.", "r²SCAN can choose the wrong magnetic order, or give one to a crystal that really has none."], "caution": "Some of these results are doubtful; see the notes after them.", "structure": {"cell": {"a": 4.079, "c": 9.404}, "sites": [["Ag", "2c", 0.5, 0, 0], ["La", "1a", 0, 0, 0.3756], ["Pu", "1b", 0.5, 0.5, 0.6318], ["O", "2c", 0.5, 0, 0.509], ["Se", "1a", 0, 0, 0.8021], ["Se", "1b", 0.5, 0.5, 0.2028]], "relaxed_in": "r²SCAN", "starting_structure": "a calculated one from the Open Quantum Materials Database"}, "values": {"sites": {"Ag": {"Vzz_1e21_V_per_m2": -1.77, "asymmetry": 0.92}, "La": {"Vzz_1e21_V_per_m2": 8.97, "asymmetry": 0.01, "Vzz_axis": "along c", "isotope": "139La", "quadrupole_coupling_size_MHz": 44.7, "highest_NQR_line_MHz": 9.58}, "Pu": {"Vzz_1e21_V_per_m2": null}, "O": {"Vzz_1e21_V_per_m2": 1.27, "asymmetry": 0.89, "isotope": "17O", "quadrupole_coupling_size_MHz": 0.788, "highest_NQR_line_MHz": 0.212}, "Se1": {"Vzz_1e21_V_per_m2": 9.55, "asymmetry": 0.11}, "Se2": {"Vzz_1e21_V_per_m2": 10.5, "asymmetry": 0.01}}}, "ground_state": {"method": "r²SCAN", "program": "dft", "energy_above_hull_meV_per_atom": 24, "magnetic_order": "antiferromagnetic"}, "notes_on_the_results": {"notes": ["In 10²¹ V/m², Vzz comes out as −14.1 (asymmetry 0.48) at Pu. That isn't given as a value, since the f shell may be partly filled, and this calculation can't be relied on for which of its orbitals are filled.", "The gradients are those of the magnetic state, whose order, uneven filling of the orbitals or slight distortion can give a site a gradient or an asymmetry that the structure's symmetry forbids. Where it makes a site's atoms differ, the largest is given. Vzz runs from −1.77 to −1.64 at Ag and from +0.64 to +1.27 at O. An NQR line leaves out the hyperfine field of that order, which would split it.", "Where the asymmetry is near 1, Vzz's sign and axis say little.", "The remaining notes are on the crystal's structure and ground state.", "The ground state's moments on plutonium are the spins alone, without the orbital moments that spin–orbit coupling brings. The real moments on plutonium, and their order, may be quite different, or they may vanish."]}, "run_times": {"this_property": ["r²SCAN single point with electric field gradients (16 atoms, 120 k-points, spin-polarised): 15 min on 16 vCPUs (Intel Xeon)."]}}